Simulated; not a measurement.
{"formula": "Ag2CdSnS4", "space_group": "Pmn2_1", "property": "band gap under pressure", "method": {"name": "r²SCAN+rVV10, from cells of slightly less and more volume with the shape and atoms relaxed, at 0 K", "program": "dft", "known_error": "In our tests of r²SCAN on nine mostly stiff crystals without moments, the gap's dE/d ln V was on average 1.0 eV from the measured one and its dE/dP 7 meV per GPa, though a soft crystal's error per GPa can be many times that."}, "notes": ["The slopes leave out spin–orbit coupling, which can change them.", "The remaining notes are on the crystal's structure and ground state.", "r²SCAN+rVV10 puts Cu's and Ag's filled d levels too high, so such a compound's gap is typically 0.6 to 1.1 eV too narrow, and can close."], "structure": {"cell": {"a": 7.993, "b": 7.169, "c": 6.752}, "sites": [["Ag", "4b", 0.2461, 0.1727, 0], ["Cd", "2a", 0, 0.3463, 0.4821], ["Sn", "2a", 0, 0.6691, 0.9857], ["S", "2a", 0, 0.3555, 0.8596], ["S", "2a", 0, 0.6725, 0.3424], ["S", "4b", 0.2433, 0.838, 0.8715]], "relaxed_in": "r²SCAN+rVV10", "starting_structure": "a calculated one from the Open Quantum Materials Database"}, "values": {"gap_slope_with_pressure_meV_per_GPa": 21.4, "gap_slope_with_log_volume_eV": -1.25, "least_direct_gap_slope_with_log_volume_eV": -1.25, "hydrostatic_bulk_modulus_GPa": 58.3}, "ground_state": {"method": "r²SCAN+rVV10", "program": "dft", "energy_above_hull_meV_per_atom": 8, "band_gap_eV": 0.71, "band_gap_with_spin_orbit_eV": 0.71, "magnetic_order": "none"}, "notes_on_the_results": {"notes": ["With 2% less and more volume (steps of 0.02 in ln V), and the shape and atoms relaxed, the pressure changes by +1.22 and −1.12 GPa, which is a bulk modulus of 58.3 GPa. Each 1% of volume changes a by 0.41%, b by 0.35% and c by 0.24%.", "The r²SCAN+rVV10 gap changes by +27 meV when squeezed and by −23 meV when stretched, so dE/d ln V is −1.25 eV and dE/dP is 21.4 meV per GPa.", "The gap stays direct, so the least direct gap has nearly the same slope."]}, "run_times": {"this_property": ["r²SCAN+rVV10 relaxation in a fixed cell, 6 runs (16 atoms, 96 k-points): from 26 s (2 steps) to 47 s (5 steps) on 16 vCPUs (AMD EPYC), summing to 3.8 min.", "r²SCAN+rVV10 single point with band energies, 3 runs (16 atoms, 72 k-points): from 16 s (bands at 30 k-points) to 23 s (bands at 46 k-points) on 16 vCPUs (AMD EPYC), summing to 59 s.", "Together these used 76 vCPU-minutes."]}}